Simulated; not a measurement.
{"molecule": "BMe3(NMe3)", "what": "The cross section and rate for the ionisation of trimethyl(trimethylamine)boron by electrons, with its polarisability, in the gas", "formula": "C6H18BN", "ligands": {"Me": "methyl", "NMe3": "trimethylamine"}, "about": "Each species is calculated as one molecule in vacuum, in its lowest form found. Molecules are chosen to fill series, and some have never been made.", "series": ["The ions of MMe3(NMe3), in the gas", "The ions of B(NMe3)X3, in the gas", "The ions of BMe3L (L neutral), in the gas", "The ions of BMeₙ(NMe3), in the gas"], "method": {"structure": "The lowest form found of the neutral, a singlet, from starts that the learned potential OrbMol-v2 proposed. It was relaxed in ωB97X-D3(BJ), in PySCF.", "cross_section": "The binary-encounter-Bethe (BEB) model of Kim and Rudd (Phys. Rev. A 50, 3954), a formula with no fitted constant, on the binding and kinetic energies of Hartree–Fock orbitals from PySCF 2.15.1. Those are in def2-TZVP. The level with the largest share (100%) of the orbital that ωB97X-D3(BJ)'s ion lacks is moved to ωB97M-V's vertical ionisation energy, as is any that lies above that, and the others keep Hartree–Fock's energies, which are often too deep. The rates depend strongly on those levels, so they're rougher than the peak. It's the total over all the ions that a collision gives, but leaves out excitation followed by autoionisation. Orbitals of like energies are listed together.", "on_G₀W₀'s_levels": "The same sum, on ωB97X-D3(BJ)'s orbitals in that basis, with their binding energies from PySCF's G₀W₀ (density-fitted, by analytic continuation), and with no level moved. Each estimates a band of the photoelectron spectrum, without spin–orbit coupling, though beyond about 20 eV a real band often breaks up into satellites. Levels that DFT puts deeper than 40 eV only keep DFT's energies, and are marked so. A level's make-up is Löwdin's, in the free atoms' orbitals.", "dipole_and_polarisability": "ωB97M-V without its VV10 term, in PySCF, with all electrons in x2c-TZVPPall and diffuse functions. The polarisability is the electronic part alone, from the dipole in small static fields."}, "checks_against_measurements": ["On 13 measured peak cross sections of main-group molecules (etchants, CO2 and halides of Si, Ga, Ge and Sn), BEB on Hartree–Fock's levels is off by a mean of 1.54 Å² (20.6%), and it misses the limits that were set beforehand (20% in values, 50% in their differences, and 85% of those with the right sign). Its mean signed error is -9.8%, and its largest is 3.71 Å². Its differences between related molecules are 38% off, and 10 of the 11 that are clearly not zero have the right sign. On those 13, BEB on G₀W₀'s levels is off by 22.7%, and misses the limits too. On 7 more (alcohols, oxides of nitrogen and C2H2), which are too few to judge, the two are off by 12.5% and 20.6%, or 16.1% and 19.5% with a rough value for SiMe4.", "The rates, and the cross sections away from the peak, aren't checked.", "On 240 measured photoelectron bands up to 20 eV, of 50 small closed-shell molecules with no metal (matched in order), G₀W₀ is off by a mean of 0.24 eV (1.6%) and at most 1.0 eV, which passes the limit of 3% that was set beforehand. On 58 measured first bands of closed shells, many with heavy atoms, G₀W₀ is off by a mean of 0.15 eV (1.3%) and at most 0.5 eV, which passes the limit of 3% that was set beforehand. Radicals' aren't checked.", "On 16 measured polarisabilities (of hydrides, halides, three metallocenes and OsO4), ωB97M-V is off by a mean of 0.31 Å³ (3.6%), which passes the limit of 6% that was set beforehand, as do its trends. It had no case like this one, so this counts as unchecked."], "vertical_ionisation_energy_eV": {"ωB97M-V": 9.36, "PBE0-D3(BJ)": 9.11, "r²SCAN-D4": 8.95, "B2GP-PLYP-D3(BJ)": 9.34, "CCSD(T)": 9.49}, "Hartree–Fock_orbitals_[binding_eV,kinetic_eV,electrons]": [[10.5, 32.4, 4, "moved to the ionisation energy"], [11.7, 39.5, 2], [13.0, 27.3, 6], [14.2, 25.9, 6], [14.6, 34.5, 4], [14.9, 29.3, 2], [15.9, 27.6, 6], [18.0, 31.1, 4], [19.3, 29.0, 2], [23.3, 38.1, 2], [23.8, 33.5, 4], [25.6, 31.1, 2], [26.7, 36.5, 4], [34.9, 46.2, 2], [205.0, 296.7, 2], [305.1, 435.9, 12], [425.3, 602.0, 2]], "BEB_cross_section_Å²": {"10 eV": 0.195, "12 eV": 0.848, "15 eV": 2.57, "20 eV": 7.33, "30 eV": 14.5, "50 eV": 20.5, "70 eV": 21.8, "100 eV": 21.2, "200 eV": 16.7, "500 eV": 9.74, "1000 eV": 5.89}, "its_peak": {"eV": 74, "Å²": 21.8}, "BEB_rate_coefficient_for_Maxwellian_electrons_m³_per_s": {"kT = 2 eV": {"value": 4.9e-16, "with_the_methods'_highest_and_lowest_ionisation_energies": [4.6e-16, 6e-16]}, "kT = 3 eV": {"value": 3.9e-15, "with_the_methods'_highest_and_lowest_ionisation_energies": [3.8e-15, 4.4e-15]}, "kT = 5 eV": {"value": 2.7e-14, "with_the_methods'_highest_and_lowest_ionisation_energies": [2.6e-14, 2.8e-14]}, "kT = 10 eV": {"value": 1.4e-13, "with_the_methods'_highest_and_lowest_ionisation_energies": [1.4e-13, 1.5e-13]}}, "on_G₀W₀'s_levels": {"G₀W₀_levels_[binding_eV,kinetic_eV,electrons,make-up]": [[9.7, 33.0, 4, "61% C 2p"], [10.8, 40.4, 2, "34% N 2p, 33% C 2p"], [12.3, 28.0, 6, "57% C 2p, 41% H 1s"], [13.3, 26.4, 6, "56% C 2p, 35% H 1s"], [13.8, 34.8, 4, "51% C 2p, 30% H 1s"], [14.1, 30.0, 2, "57% C 2p, 40% H 1s"], [14.4, 29.8, 2, "57% C 2p, 22% H 1s"], [15.1, 27.5, 4, "59% C 2p, 34% H 1s"], [16.8, 32.2, 4, "49% C 2p, 23% H 1s"], [17.6, 29.0, 2, "41% C 2p, 26% N 2p"], [20.9, 34.3, 4, "49% C 2s, 37% H 1s"], [20.9, 39.0, 2, "36% H 1s, 25% C 2s"], [22.2, 31.5, 2, "46% C 2s, 31% H 1s"], [23.7, 37.5, 4, "46% C 2s, 29% H 1s"], [29.8, 47.0, 2, "43% N 2s, 23% C 2s"], [184.6, 296.3, 2, "99% B 1s", "DFT's"], [279.2, 435.5, 12, "99% C 1s", "DFT's"], [394.2, 601.5, 2, "100% N 1s", "DFT's"]], "BEB_cross_section_Å²": {"10 eV": 0.0852, "12 eV": 0.779, "15 eV": 3.15, "20 eV": 8.62, "30 eV": 16.6, "50 eV": 22.9, "70 eV": 24.0, "100 eV": 23.2, "200 eV": 18.2, "500 eV": 10.5, "1000 eV": 6.35}, "its_peak": {"eV": 72, "Å²": 24.0}, "BEB_rate_coefficient_for_Maxwellian_electrons_m³_per_s": {"kT = 2 eV": 5.1e-16, "kT = 3 eV": 4.5e-15, "kT = 5 eV": 3.1e-14, "kT = 10 eV": 1.6e-13}, "agreement": "Its first level, at 9.69 eV, is 4% above ωB97M-V's vertical ionisation energy. Its peak is 10% above that on Hartree–Fock's levels, and its rate at kT = 3 eV is 13% above theirs."}, "in_ωB97M-V": {"dipole_moment_D": 4.53, "mean_polarisability_Å³": 15.1}, "atoms_in_ωB97X-D3(BJ)_Å": "B 0.000 0.000 0.000; C 1.625 -0.050 -0.072; H 2.118 0.937 -0.033; H 2.110 -0.693 0.685; H 1.899 -0.485 -1.049; C -0.609 1.144 -0.984; H -0.323 2.182 -0.733; H -0.203 0.961 -1.994; H -1.708 1.120 -1.092; C -0.659 -1.458 -0.295; H -0.175 -2.297 0.235; H -0.531 -1.667 -1.371; H -1.746 -1.530 -0.107; C 0.382 1.589 2.083; N -0.430 0.439 1.628; C -1.858 0.815 1.700; C -0.195 -0.695 2.547; H 1.431 1.284 2.164; H 0.025 1.938 3.066; H 0.302 2.400 1.350; H -2.154 0.976 2.750; H -2.022 1.736 1.130; H -2.465 0.013 1.264; H 0.834 -1.054 2.423; H -0.354 -0.376 3.590; H -0.887 -1.509 2.306", "run_times": ["ωB97X-D3(BJ) relaxations of a neutral species, with its vibrations, and its single points in four functionals and with spin–orbit coupling, and its ions at that structure, its Hartree–Fock orbitals and its dipole in small fields, in PySCF (26 atoms): 965 s on 8 vCPUs (AMD EPYC).", "ωB97X-D3(BJ) single points of a neutral and its cation, with the neutral's Hartree–Fock orbitals and G0W0 levels, in PySCF (26 atoms): 145 s on 8 vCPUs (AMD EPYC)."]}